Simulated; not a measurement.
{"formula": "PdAg2Au", "space_group": "F-43m", "property": "Bader charges", "method": {"name": "r²SCAN, with Bader's analysis of the density", "program": "our DFT code", "known_error": "In our tests on over 100 crystals, our DFT code's and VASP's mean charges of an element differed by 0.01 e in the median, and by about 0.3 e at most, in perchlorates, where our DFT code's match a calculation with all the electrons."}, "notes": ["A Bader charge is not an oxidation state: in a salt it's usually smaller, and in an alloy it also counts how the atoms share the space.", "Our own script averages the atoms' charges, and gives any maximum of the density on a bond between two like atoms of a non-metal or metalloid to those atoms.", "Electrons between the atoms, as in an electride, count as an atom's unless the density has a maximum there.", "The values leave out spin–orbit coupling."], "values": {"mean_charges_e": {"Pd": -0.07, "Ag": 0.17, "Au": -0.27}, "mean_basin_volumes_Å3": {"Pd": 16.5, "Ag": 15.8, "Au": 18.9}}, "structure": {"cell": {"a": 6.451}, "sites": [["Pd", "4a", 0, 0, 0], ["Ag", "4b", 0.5, 0.5, 0.5], ["Ag", "4c", 0.25, 0.25, 0.25], ["Au", "4d", 0.75, 0.75, 0.75]], "relaxed_in": "r²SCAN", "starting_structure": "a calculated one from the Open Quantum Materials Database"}, "ground_state": {"method": "r²SCAN", "program": "our DFT code", "energy_above_hull_meV_per_atom": 33, "magnetic_order": "none"}, "notes_on_the_results": {"notes": ["The remaining notes are on the crystal's structure and ground state.", "The crystal lies 33 meV per atom above another structure of this formula, one from Alexandria in space group P4/mmm."]}, "run_times": {"this_property": ["Our DFT code, r²SCAN single point with Bader charges (4 atoms, 15×15×15 k-mesh): 23 s on 4 vCPUs (Intel Xeon)."]}}